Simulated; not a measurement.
{"formula": "Sr3Pt4Sb4", "space_group": "Immm", "property": "Mössbauer parameters", "of": {"nucleus": "121Sb"}, "method": {"name": "r²SCAN+rVV10", "program": "dft", "known_error": "In our tests its isomer shifts missed 16 measured ones by 0.5 mm/s on average, and its quadrupole couplings missed 83 measured ones of various elements, three of them Sb's, by 10% in the median."}, "notes": ["The parameters are for atoms at rest. Velocities are for the γ ray of 37.13 keV. The coupling is eQVzz, for the ground level's tabulated quadrupole moment Q of −543 mb (Stone, IAEA, INDC(NDS)-0833, 2021). A site's number counts its element's sites in the structure's order.", "The isomer shift is against InSb, from the density at the nucleus by a straight line that is fitted to the measured shifts of 16 sites. In our tests that line put InSb itself at +0.47 mm/s, and not at zero. How well it ranks similar crystals hasn't been tested.", "Spin–orbit coupling is left out, which can move the gradients at and beside Pt and Sb. In our tests it moved some heavy elements' by next to nothing, and Bi's in Bi₂Se₃ by over half."], "structure": {"cell": {"a": 4.667, "b": 4.672, "c": 25.662}, "sites": [["Sr", "2a", 0, 0, 0], ["Sr", "4j", 0.5, 0, 0.3566], ["Pt", "4i", 0, 0, 0.4475], ["Pt", "4j", 0.5, 0, 0.1989], ["Sb", "4i", 0, 0, 0.25], ["Sb", "4j", 0.5, 0, 0.0957]], "relaxed_in": "r²SCAN+rVV10", "starting_structure": "a calculated one from the Alexandria database"}, "values": {"sites": {"Sb1": {"isomer_shift_mm_per_s": -0.17, "quadrupole_coupling_mm_per_s": 7.74, "Vzz_1e21_V_per_m2": -17.7, "asymmetry": 0.01, "Vzz_axis": "along c"}, "Sb2": {"isomer_shift_mm_per_s": 1.67, "quadrupole_coupling_mm_per_s": 4.25, "Vzz_1e21_V_per_m2": -9.69, "asymmetry": 0.19, "Vzz_axis": "along a"}}, "mean_isomer_shift_mm_per_s": 0.75}, "ground_state": {"method": "r²SCAN+rVV10", "program": "dft", "energy_above_hull_meV_per_atom": 67, "magnetic_order": "none"}, "notes_on_the_results": {"notes": ["By Löwdin's projections, Sb1's valence shell holds 1.62 s and 3.33 p electrons, of which the p orbital along the axis of Vzz holds 1.25 electrons, and the two across it 1.04 each on average; Sb2's valence shell holds 1.49 s and 3.64 p electrons, of which the p orbital along the axis of Vzz holds 1.33 electrons, and the two across it 1.16 each on average. These counts move charge from anions to cations, so they compare only between sites with like neighbours, and to about 0.03 electron. In our tests such counts followed large changes of a gradient, but not always those of about 10%. In a few test crystals an s electron was worth about −19 mm/s of shift, and a p electron +1."]}, "run_times": {"this_property": ["r²SCAN+rVV10 single point with electric field gradients, 2 runs (11 atoms): 19 s (324 k-points) and 24 s (675 k-points) on 16 vCPUs (Intel Xeon).", "r²SCAN+rVV10 single point (11 atoms, 324 k-points): 17 s on 16 vCPUs (Intel Xeon).", "Together these used 16 vCPU-minutes."]}}